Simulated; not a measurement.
{"formula": "Sr6AuZn2", "space_group": "C2/m", "property": "magnetic ground state among collinear orders", "method": {"name": "r²SCAN", "program": "dft", "known_error": "On metals with no moment on V to Ni or in an f shell in our tests, it told rightly whether a magnet has a net moment or is an antiferromagnet in 4 of 7, gave moments to 7 of 18 that have no magnetic order, and made weak magnets' moments several times too large. Its competing phases and elements may have used any of our builds. Put on one zero, their energies agreed within 0.13 meV per atom in nine of ten, but about one magnetic run in fifty ended in another state."}, "notes": ["The moments are spins alone, and a site's is that within a sphere whose radius is about 0.4 of its atom's shortest bond.", "A label such as Sr6 counts that element's sites, in the structure's order."], "caution": "Some of these results are doubtful; see the notes after them.", "structure": {"cell": {"a": 15.273, "b": 11.753, "c": 15.243, "beta": 96.54}, "sites": [["Sr", "4i", 0.0526, 0, 0.2255], ["Sr", "4i", 0.2245, 0, 0.0533], ["Sr", "4i", 0.2693, 0, 0.438], ["Sr", "4i", 0.4362, 0, 0.2704], ["Sr", "8j", 0.0964, 0.277, 0.4048], ["Sr", "8j", 0.0966, 0.2263, 0.9037], ["Sr", "8j", 0.148, 0.159, 0.6505], ["Sr", "8j", 0.149, 0.3429, 0.147], ["Au", "2a", 0, 0, 0], ["Au", "2d", 0, 0.5, 0.5], ["Au", "4i", 0.1737, 0, 0.8253], ["Zn", "4i", 0.054, 0, 0.45], ["Zn", "4i", 0.4484, 0, 0.0525], ["Zn", "8j", 0.245, 0.1265, 0.2485]], "relaxed_in": "r²SCAN", "starting_structure": "a calculated one from the Alexandria database"}, "values": {"magnetic_order": "antiferromagnetic", "kind_of_order_is_decided_in_this_method": false, "net_moment_μB_per_formula_unit": 0.0, "site_moments_μB": {"Sr6": [0.04, -0.04], "Au3": [0.04, -0.04], "Au1": [0.03, -0.03], "Zn3": [0.05, -0.05]}}, "ground_state": {"method": "r²SCAN", "program": "dft", "energy_above_hull_meV_per_atom": 56}, "notes_on_the_results": {"notes": ["The crystal's relaxation began in space group Immm with 18 atoms in the primitive cell, and didn't keep that symmetry.", "The magnetic order is undecided, since a start with parallel spins from this structure ends lower. The values are for the lowest order that the search found. Spins are parallel out to 2.97 Å, and opposed in all of the Au1–Au3 pairs at 3.97 Å and in none of the Au3–Zn3 pairs at 4.73 Å. DFT often gives a metal weak moments that the real one lacks, so this one's may not be real.", "This is the lowest state, but for one that is told of below, found from 15 collinear starts. With the two compared states relaxed and with the full k-points, this state lies 118 meV per magnetic atom below parallel spins. The atoms that count as magnetic here are 3/4 of the Au and half of the Zn.", "A start with parallel spins that is relaxed from this order's structure ends 3.2 meV per magnetic atom below it, whether or not its spins stayed parallel, which leaves the order in doubt. So the larger difference holds a change of structure, and isn't only a coupling of the spins.", "A further run with spin–orbit coupling didn't finish."]}}